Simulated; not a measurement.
{"formula": "GeSe", "space_group": "Pnma", "property": "barrier to an ion's migration", "of": {"ion": "Ge", "charge": 2, "mechanism": "vacancy", "path": "the easiest"}, "method": {"name": "r²SCAN+rVV10 in a supercell, on paths from nudged elastic bands in the learned potential PET-MAD", "program": "The DFT code, with UPET 0.3.1 and ASE 3.30 for the paths", "known_error": "For doubly charged ions in crystals without moments we have compared only four barriers with measurements, which plain r²SCAN missed by 0.1 to 0.3 eV, three of them too low."}, "notes": ["The barrier is the least energy, above the lowest form of one isolated vacancy, at which the hops that were found join into an endless path. The energy to make the vacancy, its binding to other defects, and zero-point motion are left out.", "The potential's own values and the size corrections come from structures that the learned potential PET-MAD relaxed and DFT didn't. The potential was trained on r²SCAN, and has no notion of charge.", "Each energy has its own size correction, for the strain between the defect and its periodic copies, which the potential finds in a cell of 320 atoms. By a sum over point charges, the charge's interaction with its copies makes the barrier too high by about 0.5 eV divided by the static permittivity, which wasn't calculated.", "Fixed settings of the search for hops, unless a run says otherwise: BFGS relaxes the defect's forms to 0.015 eV/Å or for 150 steps, whichever comes first. A band starts with 5 to 9 images between its ends, and has springs of 1 eV/Å² and the improved tangent. FIRE moves it to 0.3 eV/Å or for 25 steps, and then, with its top image climbing and looser limits for the others, to 0.04 eV/Å or for 80 steps. A band that passes a resting place is split there. A top image that hasn't settled is then moved on its own, by BFGS. A hop is given up if its ends relax to other places, if over 0.12 eV/Å is left on its top image, or if an atom jumps over 2.2 Å between images. In a larger cell BFGS relaxes each form and saddle to 0.01 eV/Å or for 110 steps, with a saddle kept from moving along its band. Any band still running 120 minutes into the search is stopped, and so is any relaxation at 180 minutes.", "Fixed settings of DFT's correction of a hop: it takes up to 10 quasi-Newton steps, which start from the potential's force constants and move no atom over 0.2 Å. They end once the next is predicted to change the energy by under 0.02 eV, or 0.06 after the last that is allowed, and that change is added. A saddle whose first forces reach 0.15 eV/Å (rms) is also tested by a step off it, if any step is left.", "The remaining notes are on the crystal's structure and ground state.", "A real form can lie above another if it is made at high pressure or temperature. DFT can also misrank two forms, as r²SCAN puts rutile above anatase, and hcp Co above bcc."], "caution": "Some of these results are doubtful; see the notes after them.", "structure": {"cell": {"a": 10.957, "b": 3.798, "c": 4.547}, "sites": [["Ge", "4c", 0.1242, 0.25, 0.1164], ["Se", "4c", 0.3518, 0.25, 0.9896]], "relaxed_in": "r²SCAN+rVV10", "starting_structure": "a measured one from the Crystallography Open Database"}, "values": {"barrier_eV": 0.93, "path_crosses_the_crystal": "along b", "hops_calculated_in_DFT": [{"between": "two Ge sites", "length_Å": 3.8, "direction": "along b", "saddle_above_the_lowest_form_eV": 0.93}, {"between": "two Ge sites", "length_Å": 4.05, "direction": "along ⟨122⟩", "saddle_above_the_lowest_form_eV": 1.17}], "neighbours_of_the_moving_ion": {"at_the_limiting_saddle": "2 Se at 2.41 to 2.61 Å, 2 more Se at 2.93 to 3.01 Å and 3 Ge at 3.21 to 3.64 Å", "nearest_other_atom_there": "Se at 3.64 Å", "nearest_Se_there_had_they_not_moved": "1.97 to 2.62 Å", "nearest_Se_when_it_is_on_its_lattice_site": "3 at 2.56 Å"}, "size_correction_in_the_barrier_eV": 0.01, "by_the_learned_potential_alone": {"barrier_eV": 0.89, "energies_along_the_limiting_hop_without_size_correction_eV": [0.0, 0.07, 0.51, 0.87, 0.83, 0.88, 0.55, 0.07, 0.0], "limiting_hop_bows_by_Å": 0.5}}, "ground_state": {"method": "r²SCAN+rVV10", "program": "dft", "energy_above_hull_meV_per_atom": 29, "magnetic_order": "none"}, "notes_on_the_results": {"notes": ["The supercell has 64 atoms and repeats every 11.8 Å, with the crystal's lattice held. The vacancy is made by removing Ge²⁺, against a uniform background charge, so no polaron goes with it. Ge has covalent bonds here, so a real vacancy may take a lower charge.", "In the potential, and before any correction for the cell's size, the limiting hop has a resting place on the way, 0.05 eV below the saddle.", "On the potential's vacancy and saddle, r²SCAN+rVV10 found forces of 0.08 eV/Å (rms). Relaxing them in r²SCAN+rVV10 moved atoms by up to 0.09 Å. That took 1 step for the vacancy and 1 step for the saddle.", "By the potential alone, on structures that it relaxed and with its size corrections, joining hops into one network in the bc plane takes 0.15 eV more than its own easiest path.", "No barrier is given for all three directions, since DFT didn't settle the saddle in 10 steps from the learned potential's structure.", "To the potential this lattice is squeezed, with a mean pressure of 0.9 GPa, which can shift its own values.", "In the supercell the potential has 0.88 eV for the saddle that limits its own easiest path, and on the same structures, with no atom moved, a second potential, PET-OMat, has 0.76 eV.", "The search follows a limited number of forms and hops, and can miss a lower path. Of 6 candidate hops, 4 were followed to a saddle.", "The remaining notes are on the crystal's structure and ground state.", "The crystal lies 29 meV per atom above another structure of this formula, one from Alexandria in space group R-3m.", "At its size, the gap in r²SCAN+rVV10 is typically 20 to 40% too narrow, by our tests, and can be under half the real one."]}, "run_times": {"this_property": ["The learned potential PET-MAD, relaxations and nudged elastic bands for a vacancy's hops (63 atoms, at least 4 paths, minima and saddles relaxed again with 319 atoms): 12 min on 16 vCPUs (AMD EPYC).", "The learned potential PET-MAD, finite-difference Hessian to precondition DFT's steps, 3 runs (63 atoms): 37 to 42 s each on 4 vCPUs (AMD EPYC), summing to 1.9 min.", "r²SCAN+rVV10 single point, 12 runs (63 atoms, 1 k-point, charged cell): 33 s to 2.0 min each on 4 vCPUs, summing to 13 min.", "Together these used 4.2 vCPU-hours."]}}